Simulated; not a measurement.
{"formula": "Sr2FePtO6", "space_group": "P2_1/c", "property": "lattice thermal conductivity", "of": {"temperature_K": 300}, "method": {"name": "the phonons' Boltzmann equation with three-phonon, four-phonon and isotope scattering but none by electrons or spins, and wave-like tunnelling between branches, on forces from r²SCAN+U", "program": "The DFT code, phono3py 4.13 and FourPhonon 1.3, with our own scripts for the force constants", "known_error": "In our test on six metals, against the lattice's part in published calculations that have the electrons' scattering, three came within 15% and three were about 2 to 4 times too high, and four carbides and nitrides that we checked for their high values were 4 to 9 times too high."}, "notes": ["The crystal is taken as perfectly ordered, and any mixing of its elements on one kind of site, as in a solid solution, would usually lower the conductivity, and greatly if their masses differ widely.", "The conductivity is a mean over directions, for the perfect lattice as it is at 0 K, whether or not that survives to this temperature.", "The force constants were fitted to the forces in 70 randomly displaced supercells, without the long-range forces of Born charges, which need a gap.", "The forces are those of the ferromagnetic state that was calculated, at 0 K. Heat that the spins carry is left out, and so is their scattering of phonons. That scattering would lower the lattice's part, above all where the spins are disordered.", "The strongest bonds set the cubic forces' share, which says little of a loosely held atom.", "The carriers' medians are weighted by the heat that each mode carries, and that of the free path needn't be the product of the other two. These medians follow whichever modes still carry the heat, so more scattering can raise them.", "Branches are counted from the lowest at each wavevector.", "The phonons' mesh has 405 wavevectors, and a listed mode's share of the heat is that of all its equivalent wavevectors together. The modes nearest Γ also stand for the longer waves that the mesh misses, so their shares, and those of the lowest frequencies, depend on the mesh. The four-phonon rates are sampled at random, so the lifetime and share of a mode that is scattered mostly that way can be far off.", "Tunnelling between branches is in the conductivity, and is left out of the shares of the heat and of the medians.", "An element's sites are numbered in the order in which the structure lists them.", "The heat capacity and the diffusivity too are the vibrations' alone.", "The supercells' electrons are smeared by 0.2 eV, which weakens any anomaly that comes from the Fermi surface.", "Wavevectors q are in the reciprocal axes of the conventional cell.", "The values leave out spin–orbit coupling.", "The remaining notes are on the crystal's structure and ground state.", "The magnetic orders were compared without spin–orbit coupling, which is strong on Pt, and can change which is lowest.", "r²SCAN+U can choose the wrong magnetic order, or give one to a crystal that really has none."], "caution": "Some of these results are doubtful; see the notes after them.", "values": {"conductivity_W_per_m_K": 2.6, "conductivity_by_axis_W_per_m_K": {"a": 2.6, "b": 2.8, "c": 2.4}, "isotopically_pure_conductivity_W_per_m_K": 2.6, "conductivity_in_100_nm_grains_W_per_m_K": 2.2, "conductivity_by_axis_within_one_100_nm_grain_W_per_m_K": {"a": 2.2, "b": 2.4, "c": 2.0}, "frequency_below_which_heat_is_carried_in_100_nm_grains_cm-1": {"50%": 70, "90%": 220}, "percent_of_heat_by_the_lowest_three_branches_in_100_nm_grains": 62, "lattice_thermal_diffusivity_mm2_per_s": 0.94, "isochoric_heat_capacity_MJ_per_m3_K": 2.79, "heat_carriers": {"median_free_path_nm": 15, "median_speed_km_per_s": 2.7, "median_lifetime_ps": 4.9, "percent_of_heat_capacity_that_carries_half_the_heat": 0.93}, "frequency_below_which_heat_is_carried_cm-1": {"50%": 60, "90%": 185}, "percent_of_heat_by_frequency_cm-1": {"0 to 50": 41, "50 to 100": 34, "100 to 150": 9, "150 to 200": 7, "200 to 250": 3, "250 to 300": 2, "over 300": 5}, "percent_of_heat_by_branch": {"1": 20, "2": 30, "3": 19, "4": 3, "5": 2, "6": 1, "7 to 60": 25}, "modes_that_carry_the_most_heat": [{"branch": 3, "at": "q = (1/9, 0, 0)", "equivalent_wavevectors": 2, "frequency_cm-1": 50, "speed_km_per_s": 5.9, "lifetime_ps": 18, "percent_of_heat": 4.6}, {"branch": 3, "at": "q = (0, 1/9, 0)", "equivalent_wavevectors": 2, "frequency_cm-1": 40, "speed_km_per_s": 5.8, "lifetime_ps": 19, "percent_of_heat": 4.2}, {"branch": 3, "at": "q = (1/9, 0, −1/5)", "equivalent_wavevectors": 2, "frequency_cm-1": 47, "speed_km_per_s": 6.0, "lifetime_ps": 16, "percent_of_heat": 3.9}, {"branch": 2, "at": "q = (0, 0, 1/5)", "equivalent_wavevectors": 2, "frequency_cm-1": 29, "speed_km_per_s": 3.3, "lifetime_ps": 29, "percent_of_heat": 2.4}, {"branch": 2, "at": "q = (1/9, 1/9, −1/5)", "equivalent_wavevectors": 4, "frequency_cm-1": 32, "speed_km_per_s": 3.1, "lifetime_ps": 19, "percent_of_heat": 2.2}, {"branch": 2, "at": "q = (0, 1/9, 0)", "equivalent_wavevectors": 2, "frequency_cm-1": 21, "speed_km_per_s": 3.1, "lifetime_ps": 28, "percent_of_heat": 1.8}, {"branch": 1, "at": "q = (1/9, 1/9, 0)", "equivalent_wavevectors": 4, "frequency_cm-1": 32, "speed_km_per_s": 3.0, "lifetime_ps": 14, "percent_of_heat": 1.4}, {"branch": 2, "at": "q = (0, 1/9, 1/5)", "equivalent_wavevectors": 4, "frequency_cm-1": 35, "speed_km_per_s": 3.3, "lifetime_ps": 10, "percent_of_heat": 1.4}], "heat_capacity_weighted_anharmonic_linewidth_percent_of_frequency": 3.3, "cubic_forces_at_classical_thermal_displacements_percent_of_harmonic": 16, "four_phonon_percent_of_heat_carrying_phonons_scattering": 16, "tunnelling_percent_of_conductivity": 17}, "structure": {"cell": {"a": 5.592, "b": 5.553, "c": 9.651, "beta": 125.39}, "sites": [["Sr", "4e", 0.252, 0.0144, 0.7499], ["Fe", "2a", 0, 0, 0], ["Pt", "2d", 0.5, 0, 0.5], ["O", "4e", 0.2024, 0.0031, 0.2509], ["O", "4e", 0.2555, 0.7282, 0.0252], ["O", "4e", 0.2972, 0.2299, 0.025]], "relaxed_in": "r²SCAN+U (U = 2.5 eV on Fe)", "starting_structure": "a calculated one from the Alexandria database"}, "ground_state": {"method": "r²SCAN+U", "program": "dft", "energy_above_hull_meV_per_atom": 0, "magnetic_order": "ferromagnetic", "kind_of_order_is_decided_in_this_method": false}, "notes_on_the_results": {"notes": ["In r²SCAN+U the crystal has no gap, or one of under 0.1 eV. Heat that electrons carry, which is most of a good metal's, is left out, and so is their scattering of phonons. In our test, InAs, InSb and black phosphorus, whose calculated gaps are under 0.1 eV, came within 13% of their measured conductivities. Cu, TiC and θ-TaN came within 15% of the lattice's part in published calculations that have that scattering, but W was 4 times as high. Al was about 2 to 3.5 times as high as published even without it. TiN, HfN, TaC and NbC, which were checked for their high values, were 4 to 9 times as high as published lattice parts.", "The conductivity would be 18% higher without four-phonon scattering, and 1% lower in the relaxation-time approximation.", "Our own correction for the longest sound waves, which phono3py's mesh samples poorly, gives 11% of the conductivity.", "The grains' walls are taken to scatter every phonon. The conductivity in grains includes 0.44 W/(m K) of tunnelling, which was calculated again with the walls' scattering added to the modes' widths. The values by axis within one grain include tunnelling.", "Tunnelling isn't calculated again for the mean values without four-phonon scattering and with one isotope of each element, but is held at 0.44 W/(m K).", "By the fitted force constants, the lowest optical mode at Γ is 66 cm⁻¹, with 53% of its kinetic energy on Sr and 47% on O (24% on O2 and 23% on O3); and the lowest mode of the waves that double the cell, at q = (0, 0, 1/2), is 54 cm⁻¹, moving the atoms mostly along b, with 48% of its kinetic energy on Sr, 31% on O (15% on O2 and 14% on O3) and 16% on Pt. A mode can be low because its atoms are heavy, so these shares needn't show which atom is held most loosely.", "A separate calculation of its harmonic spectrum, by frozen waves, found no imaginary mode at its own wavevectors.", "The remaining notes are on the crystal's structure and ground state.", "The magnetic order is undecided, since the lowest states are too close to rank with confidence.", "The crystal comes out as a metal with its U, which suits insulators: a U favours moments, and an order of charges or orbitals that would open a gap can be missed.", "Spin–orbit coupling takes the ground state's density of states at the Fermi level from 0.32 to 0.40 per eV per atom."]}, "run_times": {"this_property": ["Drawing of randomly displaced supercells: 2 s on 4 vCPUs (AMD EPYC).", "r²SCAN+U single point, 74 runs (spin-polarised): from 52 s (80 atoms, 24 k-points) to 8.6 min (100 atoms, 30 k-points) on 16 vCPUs, summing to 3.9 h.", "phono3py and FourPhonon, phonon Boltzmann transport with three-phonon scattering and randomly sampled four-phonon processes, after a fit of force constants to given forces (20 atoms, 405 three-phonon q-points): 7.5 min on 16 vCPUs (AMD EPYC).", "Together these used 64 vCPU-hours."]}}